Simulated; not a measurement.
{"material": "amorphous SiO₂/largely crystalline HfO₂ with an oxide layer of 75% Ta and 25% Lu", "family": "dipole layers between amorphous silica and largely crystalline hafnia", "design": {"dopant": "Lu", "codopant": "Ta", "share": 75}, "added_cations_1e14_per_cm2": {"Lu": 1.81, "Ta": 5.44}, "method": "Learned potentials made this structure. NEP89 quenched the two films, and PET-MAD relaxed them, and then, with every mass set to 25 u, melted the middle of the stack at 5000 K, held it at 3200 K for 4.5 ps, cooled it to 1400 K in 9 ps and then to 100 K, and relaxed it. r²SCAN at 500 eV (PAW, Γ point, dipole correction) then relaxed it for up to 12 steps, towards 0.12 eV/Å. Atoms tagged 0 stayed where the potentials put them, and those tagged 2 moved as one body. The undoped stacks' and crystalline oxides' values were calculated beforehand in the DFT code, with the same PAW files. A threshold shift is the vacuum step of a blank, which is the same stack with a layer of HfO₂, less this stack's.", "check_against_measurements": "This method missed its check: for six elements, differences between mean shifts were 0.32 V off, where 0.25 was allowed and predicting no change gives 0.44. That supports a large change's direction, and not its size. The other quantities are unchecked. No measured shift was compared for Lu.", "limits": "There is no silicon channel, gate metal or fixed charge, and the layer was put at the interface by hand. The potentials have no explicit long-range electrostatics. PET-MAD's energies favour large dipoles more than r²SCAN's do, so it probably exaggerates differences between layers. The slab's free faces can set its gap. The melt's height is fixed by an assumed volume for each oxide, which the added thickness mostly repeats.", "note": "This is one small glass. Its step scatters from glass to glass by 0.6 to 1.2 V, depending on the layer, so only the mean of many is a prediction. A state's shares are as the DFT code divides it among the atoms, and another division would give other shares.", "zero_of_the_shifts": "The blank only adds HfO₂ to HfO₂, which should shift nothing, yet its vacuum step lies 0.26 ± 0.05 V from that of the stack with no layer, for an unknown cause. So the zero of these shifts is unsure by about that much, and those from the blank were mostly more negative than the measured ones.", "threshold_shift_of_all_cells_V": {"mean": 0.035, "standard_error": 0.078, "cells": 127, "mean_from_the_stack_with_no_layer": 0.296}, "r2SCAN": {"vacuum_step_hafnia_less_silica_eV": -0.557, "slab_gap_eV": 3.806, "highest_filled_state_shares": {"Si": 0.0, "O": 0.95, "Hf": 0.05, "Ta": 0.0, "Lu": 0.0}, "lowest_empty_state_shares": {"Si": 0.02, "O": 0.33, "Hf": 0.02, "Ta": 0.62, "Lu": 0.01}, "threshold_shift_V": -1.464, "largest_force_left_eV_per_angstrom": 0.089, "dopants": {"Lu": {"effective_coordination_number": 4.79, "oxygen_bond_angstrom": 2.134, "share_of_its_oxygens_on_Si": 0.5, "share_of_its_oxygens_on_Hf": 0.2}, "Ta": {"effective_coordination_number": 4.53, "oxygen_bond_angstrom": 1.922, "share_of_its_oxygens_on_Si": 0.32, "share_of_its_oxygens_on_Hf": 0.46}}, "Si_O_Si_bridges": 41, "oxygens_on_one_Si": 14, "O_O_bonds": 0}, "structure_from_the_learned_potentials": {"cell_angstrom": [10.5, 10.5, 30.0], "elements": "Si O O Si O O Si O O O O O O O O O O O Si Si O Si O O O O Si Si O O Si O O Si Si O Si O Si Si O O O O Si Si O O O O O O O Si Si O O O Si Si Si O O Si O O O Si O O O Si O Hf Hf O Hf O O O Hf O O Hf O O O O O O Hf Hf Hf O O O O Hf O Hf Hf O O Hf Hf O O Hf O Hf Hf O Hf O Hf O Hf O O O O O Hf O O Hf O O O Hf O O O O O O O O O O O Hf O Hf Ta Ta O Ta O O O O Lu Ta O O O O Ta O O O O O Ta O Lu O O O", "tags": "11011001011100100110111101100100010001010000011110010010001101101000101011122212211221222112121122221112122112222112111122112212112121122122111211111111111111111111111111", "positions_angstrom": [[4.523, 8.186, 10.585], [8.62, 9.727, 9.851], [6.627, 9.704, 5.616], [6.422, 9.703, 14.546], [8.006, 5.713, 13.855], [6.718, 4.893, 7.81], [4.509, 2.993, 8.523], [5.88, 2.904, 9.421], [7.6, 8.615, 7.908], [4.875, 10.22, 14.726], [3.74, 6.879, 9.906], [10.093, 9.102, 16.383], [5.556, 5.339, 5.473], [1.045, 4.351, 6.134], [4.046, 9.648, 10.01], [8.348, 3.036, 8.474], [1.243, 9.675, 5.747], [7.294, 4.559, 10.5], [0.516, 4.486, 11.544], [0.204, 8.68, 6.524], [4.078, 8.332, 12.16], [7.378, 1.886, 14.19], [2.883, 2.128, 13.517], [8.636, 7.196, 10.02], [4.457, 6.346, 7.593], [3.975, 8.059, 16.413], [10.006, 7.224, 10.943], [7.862, 9.688, 6.693], [9.864, 2.401, 6.437], [10.376, 3.197, 10.769], [4.021, 10.445, 8.633], [7.293, 3.114, 6.025], [2.915, 6.08, 5.5], [0.775, 2.19, 9.862], [3.371, 5.82, 8.655], [4.822, 3.277, 6.944], [7.117, 3.914, 9.054], [7.184, 0.348, 13.691], [1.555, 5.878, 6.389], [9.518, 5.983, 13.561], [3.652, 4.265, 9.073], [3.831, 10.454, 5.513], [1.917, 5.953, 7.971], [3.85, 1.557, 8.722], [6.113, 4.17, 6.472], [2.797, 2.687, 12.022], [6.172, 8.192, 10.234], [8.832, 2.188, 14.765], [4.265, 3.295, 16.761], [1.891, 1.73, 6.366], [5.171, 9.845, 7.651], [2.058, 1.843, 10.814], [8.015, 0.734, 7.182], [0.844, 2.901, 6.87], [8.577, 9.526, 16.842], [9.223, 9.119, 6.015], [2.683, 10.059, 7.797], [0.941, 3.118, 8.484], [10.241, 9.66, 9.508], [7.656, 8.421, 9.529], [2.395, 0.167, 6.311], [0.371, 5.863, 10.667], [9.679, 7.235, 12.524], [8.362, 2.306, 7.003], [5.995, 8.252, 13.955], [4.749, 7.971, 5.594], [0.517, 7.113, 6.132], [4.431, 6.442, 5.978], [10.203, 4.66, 12.912], [0.293, 8.938, 8.131], [0.185, 0.722, 9.502], [5.069, 9.499, 6.052], [7.959, 9.007, 18.258], [6.184, 1.988, 20.419], [9.847, 2.234, 16.464], [3.675, 9.147, 22.707], [4.792, 7.399, 22.996], [6.157, 0.396, 24.469], [10.37, 7.319, 20.88], [3.673, 5.652, 22.708], [4.79, 0.398, 22.994], [6.273, 5.199, 16.017], [2.911, 5.523, 18.609], [7.456, 9.141, 24.097], [3.675, 2.15, 22.706], [10.3, 2.091, 18.7], [8.925, 5.645, 22.708], [6.201, 2.142, 22.51], [8.6, 0.392, 24.519], [7.043, 2.772, 12.857], [8.956, 0.466, 19.343], [2.207, 9.146, 24.101], [8.993, 7.374, 19.267], [3.351, 3.9, 24.52], [0.772, 0.89, 16.077], [5.103, 3.879, 20.799], [8.6, 3.89, 24.518], [4.789, 3.901, 22.994], [8.604, 7.394, 24.525], [7.452, 2.141, 24.095], [3.529, 0.43, 18.768], [7.422, 9.346, 15.748], [2.366, 7.508, 20.056], [2.204, 2.148, 24.096], [1.44, 5.71, 20.366], [0.908, 3.898, 24.47], [8.926, 9.141, 22.707], [1.191, 9.11, 20.385], [10.108, 9.201, 19.22], [10.044, 7.393, 22.999], [10.04, 3.893, 22.995], [0.955, 9.137, 22.517], [7.455, 5.642, 24.097], [10.255, 0.577, 20.894], [5.942, 9.068, 20.383], [3.356, 7.4, 24.527], [1.176, 2.193, 20.35], [7.302, 0.141, 20.354], [6.196, 2.243, 15.293], [4.893, 0.38, 20.894], [6.203, 9.14, 22.513], [6.163, 7.394, 24.47], [3.787, 3.748, 18.901], [8.024, 5.418, 19.631], [6.158, 3.896, 24.468], [2.204, 5.649, 24.1], [2.474, 2.235, 18.71], [0.951, 2.142, 22.512], [5.099, 1.796, 18.738], [9.211, 3.947, 19.025], [6.202, 5.644, 22.512], [2.39, 3.906, 20.547], [0.952, 5.642, 22.514], [7.366, 7.616, 20.386], [10.315, 3.836, 20.778], [3.35, 0.4, 24.519], [8.924, 2.141, 22.704], [2.251, 0.358, 20.398], [0.913, 7.393, 24.475], [0.909, 0.398, 24.47], [9.03, 6.761, 17.28], [6.099, 5.83, 20.188], [4.945, 7.368, 20.988], [10.04, 0.392, 22.995], [1.491, 9.67, 16.402], [3.547, 7.506, 18.109], [4.364, 2.754, 11.505], [6.202, 3.652, 16.871], [3.148, 0.375, 16.737], [0.32, 8.609, 10.62], [8.723, 0.632, 17.235], [8.008, 2.476, 19.824], [6.07, 6.156, 14.209], [5.979, 3.693, 11.659], [2.076, 4.158, 11.884], [2.169, 9.127, 14.707], [10.412, 6.292, 14.889], [8.108, 3.299, 17.284], [0.149, 6.065, 16.729], [5.842, 4.317, 18.595], [5.192, 6.724, 18.583], [0.072, 5.684, 18.889], [0.074, 4.125, 16.828], [1.588, 7.218, 17.027], [3.874, 8.379, 14.12], [2.068, 9.333, 18.275], [3.938, 1.672, 15.275], [3.869, 6.62, 14.286], [4.549, 9.156, 18.901], [5.373, 5.11, 12.514]]}, "structure_after_r2SCAN": {"cell_angstrom": [10.5, 10.5, 30.0], "elements": "Si O O Si O O Si O O O O O O O O O O O Si Si O Si O O O O Si Si O O Si O O Si Si O Si O Si Si O O O O Si Si O O O O O O O Si Si O O O Si Si Si O O Si O O O Si O O O Si O Hf Hf O Hf O O O Hf O O Hf O O O O O O Hf Hf Hf O O O O Hf O Hf Hf O O Hf Hf O O Hf O Hf Hf O Hf O Hf O Hf O O O O O Hf O O Hf O O O Hf O O O O O O O O O O O Hf O Hf Ta Ta O Ta O O O O Lu Ta O O O O Ta O O O O O Ta O Lu O O O", "tags": "11011001011100100110111101100100010001010000011110010010001101101000101011122212211221222112121122221112122112222112111122112212112121122122111211111111111111111111111111", "positions_angstrom": [[4.492, 8.184, 10.591], [8.599, 9.727, 9.853], [6.627, 9.704, 5.616], [6.3, 9.672, 14.459], [7.947, 5.737, 13.882], [6.718, 4.893, 7.81], [4.509, 2.993, 8.523], [5.879, 2.905, 9.414], [7.6, 8.615, 7.908], [4.758, 10.155, 14.727], [3.728, 6.875, 9.899], [9.99, 9.05, 16.332], [5.556, 5.339, 5.473], [1.045, 4.351, 6.134], [4.036, 9.649, 10.005], [8.348, 3.036, 8.474], [1.243, 9.675, 5.747], [7.296, 4.571, 10.488], [0.44, 4.465, 11.516], [0.204, 8.68, 6.524], [3.99, 8.323, 12.14], [7.23, 1.841, 14.139], [2.806, 2.094, 13.465], [8.605, 7.194, 10.0], [4.457, 6.346, 7.593], [3.785, 8.022, 16.369], [9.97, 7.208, 10.928], [7.862, 9.688, 6.693], [9.864, 2.401, 6.437], [10.322, 3.167, 10.74], [4.021, 10.445, 8.633], [7.293, 3.114, 6.025], [2.915, 6.08, 5.5], [0.745, 2.176, 9.846], [3.371, 5.82, 8.655], [4.822, 3.277, 6.944], [7.117, 3.914, 9.054], [6.979, 0.338, 13.558], [1.555, 5.878, 6.389], [9.459, 5.968, 13.54], [3.652, 4.265, 9.073], [3.831, 10.454, 5.513], [1.917, 5.953, 7.971], [3.85, 1.557, 8.722], [6.113, 4.17, 6.472], [2.747, 2.692, 11.99], [6.146, 8.202, 10.232], [8.692, 2.079, 14.716], [4.085, 3.23, 16.714], [1.891, 1.73, 6.366], [5.171, 9.845, 7.651], [2.032, 1.835, 10.782], [8.015, 0.734, 7.182], [0.844, 2.901, 6.87], [8.464, 9.46, 16.758], [9.223, 9.119, 6.015], [2.683, 10.059, 7.797], [0.941, 3.118, 8.484], [10.22, 9.65, 9.507], [7.629, 8.424, 9.532], [2.395, 0.167, 6.311], [0.316, 5.841, 10.637], [9.628, 7.218, 12.502], [8.362, 2.306, 7.003], [5.892, 8.212, 13.897], [4.749, 7.971, 5.594], [0.517, 7.113, 6.132], [4.431, 6.442, 5.978], [10.083, 4.633, 12.854], [0.293, 8.938, 8.131], [0.155, 0.713, 9.475], [5.069, 9.499, 6.052], [7.765, 8.894, 18.109], [5.97, 1.912, 20.359], [9.699, 2.165, 16.417], [3.425, 9.075, 22.647], [4.542, 7.326, 22.936], [5.907, 0.323, 24.408], [10.13, 7.245, 20.806], [3.424, 5.58, 22.648], [4.54, 0.325, 22.934], [6.129, 5.12, 16.008], [2.722, 5.453, 18.602], [7.206, 9.069, 24.037], [3.425, 2.077, 22.646], [10.104, 2.032, 18.649], [8.675, 5.572, 22.648], [5.952, 2.069, 22.45], [8.35, 0.319, 24.459], [6.948, 2.811, 12.855], [8.733, 0.417, 19.284], [1.957, 9.073, 24.041], [8.765, 7.306, 19.17], [3.101, 3.827, 24.46], [0.651, 0.863, 16.003], [4.857, 3.797, 20.745], [8.35, 3.818, 24.458], [4.54, 3.828, 22.934], [8.355, 7.321, 24.465], [7.202, 2.068, 24.034], [3.323, 0.368, 18.767], [7.38, 9.337, 15.588], [2.126, 7.454, 19.987], [1.954, 2.076, 24.036], [1.214, 5.647, 20.321], [0.658, 3.826, 24.41], [8.677, 9.069, 22.647], [0.94, 9.05, 20.329], [9.863, 9.141, 19.165], [9.794, 7.321, 22.939], [9.79, 3.82, 22.935], [0.706, 9.064, 22.457], [7.205, 5.57, 24.037], [10.012, 0.504, 20.838], [5.7, 8.986, 20.346], [3.106, 7.328, 24.467], [0.955, 2.122, 20.309], [7.054, 0.057, 20.234], [6.051, 2.179, 15.248], [4.648, 0.318, 20.82], [5.953, 9.067, 22.453], [5.913, 7.321, 24.41], [3.576, 3.677, 18.88], [7.812, 5.361, 19.547], [5.908, 3.824, 24.408], [1.954, 5.576, 24.04], [2.275, 2.156, 18.688], [0.702, 2.069, 22.452], [4.904, 1.725, 18.675], [8.996, 3.876, 18.984], [5.953, 5.571, 22.452], [2.15, 3.835, 20.506], [0.703, 5.57, 22.454], [7.133, 7.56, 20.286], [10.077, 3.767, 20.733], [3.101, 0.327, 24.458], [8.674, 2.068, 22.644], [2.012, 0.287, 20.377], [0.663, 7.32, 24.415], [0.659, 0.325, 24.409], [8.897, 6.688, 17.182], [5.892, 5.761, 20.123], [4.71, 7.282, 20.922], [9.791, 0.32, 22.935], [1.373, 9.648, 16.338], [3.356, 7.432, 18.063], [4.309, 2.81, 11.483], [6.023, 3.568, 16.854], [3.018, 0.313, 16.71], [0.288, 8.591, 10.612], [8.586, 0.558, 17.179], [7.799, 2.399, 19.782], [5.988, 6.128, 14.222], [5.934, 3.734, 11.628], [1.998, 4.148, 11.87], [2.048, 9.087, 14.63], [10.39, 6.243, 14.841], [7.924, 3.202, 17.244], [0.027, 5.98, 16.694], [5.648, 4.229, 18.572], [5.006, 6.641, 18.505], [-0.124, 5.586, 18.826], [-0.083, 4.045, 16.748], [1.464, 7.128, 17.041], [3.756, 8.328, 14.108], [1.821, 9.328, 18.231], [3.805, 1.613, 15.253], [3.783, 6.563, 14.252], [4.3, 9.066, 18.871], [5.346, 5.18, 12.444]]}, "run_times": ["melt and quench of 2 cells with the learned potential PET-MAD, 64 runs (170 atoms): 3,289 to 6,056 s each on 4 vCPUs (AMD EPYC, Intel Xeon).", "r²SCAN relaxation, 127 runs (170 atoms): 133 to 1,243 s each on 16 vCPUs (AMD EPYC, Intel Xeon).", "HSE06 single point, 4 runs (170 atoms): 658 to 1,104 s each on 16 vCPUs (AMD EPYC, Intel Xeon)."]}